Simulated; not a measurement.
{"series": "Loss of an alkene from OtBu in MH3(OtBu), in the gas", "what_changes": "the central atom, M", "about": "These values are gathered from the members' own records, and the series may have further members that aren't given here. A pair of members is compared in the methods that have both. The methods disagree on it if two put it in opposite orders, each by more than any stated margin, and it's otherwise too close to tell if one is within that margin. Signs are counted likewise. A percentage is null where the mean size is within the margin. Agreement between methods doesn't show that they're right.", "quantities": [{"quantity": "the reaction's enthalpy at 298 K, in kJ/mol", "methods_and_checks": ["Single points, in Gaussian bases, on PBE0-D3(BJ) structures, with shared vibrational and spin–orbit terms. CCSD(T) is in a triple-zeta basis, with MP2's correction to quadruple zeta. A member may never have been made. The check that follows covers only the members that are marked as within it. On 16 measured enthalpies of reductive elimination (of H2, CH4, SiH4 or a halogen, mostly from groups 13 and 14), ωB97M-V is off by a mean of 11 kJ/mol (3.7%), and passes the marks that were set beforehand."], "members": [{"member": "SiH3(OtBu)", "ωB97M-V": 61.5, "PBE0-D3(BJ)": 65.1, "r²SCAN-D4": 62.5, "ωB97M(2)": 62.5, "CCSD(T)": 58.1}, {"member": "GeH3(OtBu)", "ωB97M-V": 59.9, "PBE0-D3(BJ)": 63.2, "r²SCAN-D4": 60.9, "ωB97M(2)": 62.0, "CCSD(T)": 58.5}, {"member": "SnH3(OtBu)", "ωB97M-V": 59.8, "PBE0-D3(BJ)": 63.4, "r²SCAN-D4": 60.8, "ωB97M(2)": 62.0, "CCSD(T)": 59.2}], "agreement": {"margin": 4.0, "all methods": {"on_each_member's_sign": {"agree": 3, "disagree": 0}, "on_each_pair's_order": {"agree": 0, "disagree": 0, "too_close_to_tell": 3}}, "PBE0-D3(BJ) against ωB97M-V": {"on_each_member's_sign": {"agree": 3, "disagree": 0}, "on_each_pair's_order": {"agree": 0, "disagree": 0, "too_close_to_tell": 3}, "mean_difference": 3.5, "mean_absolute_difference_as_percent_of_the_mean_size": 5.8, "mean_absolute_difference_in_changes_between_members_as_percent_of_their_mean_size": null}, "r²SCAN-D4 against ωB97M-V": {"on_each_member's_sign": {"agree": 3, "disagree": 0}, "on_each_pair's_order": {"agree": 0, "disagree": 0, "too_close_to_tell": 3}, "mean_difference": 1.0, "mean_absolute_difference_as_percent_of_the_mean_size": 1.7, "mean_absolute_difference_in_changes_between_members_as_percent_of_their_mean_size": null}, "ωB97M(2) against ωB97M-V": {"on_each_member's_sign": {"agree": 3, "disagree": 0}, "on_each_pair's_order": {"agree": 0, "disagree": 0, "too_close_to_tell": 3}, "mean_difference": 1.77, "mean_absolute_difference_as_percent_of_the_mean_size": 2.9, "mean_absolute_difference_in_changes_between_members_as_percent_of_their_mean_size": null}, "CCSD(T) against ωB97M-V": {"on_each_member's_sign": {"agree": 3, "disagree": 0}, "on_each_pair's_order": {"agree": 0, "disagree": 0, "too_close_to_tell": 3}, "mean_difference": -1.8, "mean_absolute_difference_as_percent_of_the_mean_size": 3.0, "mean_absolute_difference_in_changes_between_members_as_percent_of_their_mean_size": null}}}, {"quantity": "the saddle point's enthalpy over the separate reactants at 298 K, in kJ/mol", "methods_and_checks": ["Single points, in Gaussian bases, on PBE0-D3(BJ) structures, with shared vibrational and spin–orbit terms. CCSD(T) is in a triple-zeta basis, with MP2's correction to quadruple zeta. A member may never have been made. The check that follows covers only the members that are marked as within it. A check on 9 measured activation energies (of β-hydride elimination from alkyls of B, Al and Ga, and of the decay of SiH4, Si2H6 and GeH4) missed its marks, as only 5 gave a saddle in PBE0. With ωB97M-V added for such saddles, 9 of the same cases give one, and ωB97M-V is off by a mean of 10 kJ/mol (6.3%), and most on Si2H6, whose saddle lies under its products. Its changes between like molecules are 83% off, and too few are clear for a verdict."], "members": [{"member": "SiH3(OtBu)", "ωB97M-V": 231.4, "PBE0-D3(BJ)": 223.3, "r²SCAN-D4": 207.0, "ωB97M(2)": 234.9, "CCSD(T)": 241.3}, {"member": "GeH3(OtBu)", "ωB97M-V": 242.1, "PBE0-D3(BJ)": 231.9, "r²SCAN-D4": 215.8, "ωB97M(2)": 242.7, "CCSD(T)": 247.9}, {"member": "SnH3(OtBu)", "ωB97M-V": 244.9, "PBE0-D3(BJ)": 234.6, "r²SCAN-D4": 219.1, "ωB97M(2)": 244.0, "CCSD(T)": 248.5}], "agreement": {"margin": 4.0, "all methods": {"on_each_member's_sign": {"agree": 3, "disagree": 0}, "on_each_pair's_order": {"agree": 2, "disagree": 0, "too_close_to_tell": 1}}, "PBE0-D3(BJ) against ωB97M-V": {"on_each_member's_sign": {"agree": 3, "disagree": 0}, "on_each_pair's_order": {"agree": 2, "disagree": 0, "too_close_to_tell": 1}, "mean_difference": -9.53, "mean_absolute_difference_as_percent_of_the_mean_size": 4.0, "mean_absolute_difference_in_changes_between_members_as_percent_of_their_mean_size": 16.3}, "r²SCAN-D4 against ωB97M-V": {"on_each_member's_sign": {"agree": 3, "disagree": 0}, "on_each_pair's_order": {"agree": 2, "disagree": 0, "too_close_to_tell": 1}, "mean_difference": -25.5, "mean_absolute_difference_as_percent_of_the_mean_size": 10.6, "mean_absolute_difference_in_changes_between_members_as_percent_of_their_mean_size": 14.1}, "ωB97M(2) against ωB97M-V": {"on_each_member's_sign": {"agree": 3, "disagree": 0}, "on_each_pair's_order": {"agree": 2, "disagree": 0, "too_close_to_tell": 1}, "mean_difference": 1.07, "mean_absolute_difference_as_percent_of_the_mean_size": 0.7, "mean_absolute_difference_in_changes_between_members_as_percent_of_their_mean_size": 32.6}, "CCSD(T) against ωB97M-V": {"on_each_member's_sign": {"agree": 3, "disagree": 0}, "on_each_pair's_order": {"agree": 2, "disagree": 0, "too_close_to_tell": 1}, "mean_difference": 6.43, "mean_absolute_difference_as_percent_of_the_mean_size": 2.7, "mean_absolute_difference_in_changes_between_members_as_percent_of_their_mean_size": 46.7}}}]}